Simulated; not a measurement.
{"formula": "CuMg14CoO16", "space_group": "Pmmm", "property": "electric field gradients and quadrupole couplings", "method": {"name": "r²SCAN+U (U = 2.3 eV on Co)", "program": "dft", "known_error": "In our tests on 74 crystals, none a known magnet or with a U, 83 quadrupole couplings lay typically 10% from the measured ones, but small ones can be far off, and in four salts with nearly degenerate d orbitals Fe's Mössbauer splittings were mostly 1.6 to 3 times too large."}, "notes": ["The gradients are for atoms at rest. Vzz is the tensor's principal value of largest size. A coupling is the size of eQVzz/h, for the isotope's tabulated quadrupole moment Q (Stone, IAEA, INDC(NDS)-0833, 2021). A site's number counts its element's sites in the structure's order.", "The gradients are those of the magnetic state, whose order, uneven filling of the orbitals or slight distortion can give a site a gradient or an asymmetry that the structure's symmetry forbids. Where it makes a site's atoms differ, the largest is given. An NQR line leaves out the hyperfine field of that order, which would split it.", "The remaining notes are on the crystal's structure and ground state.", "r²SCAN binds monovalent Cu in oxides too weakly against divalent Cu and the metal, by about 0.1 eV for each Cu atom in our test against measurement. So it makes Cu₂O unstable against CuO and Cu, though the real one is stable.", "r²SCAN+U can choose the wrong magnetic order, or give one to a crystal that really has none.", "With a U, an order of the d orbitals can distort a crystal far more than it really does."], "caution": "Some of these results are doubtful; see the notes after them.", "structure": {"cell": {"a": 4.202, "b": 8.358, "c": 8.5}, "sites": [["Cu", "1a", 0, 0, 0], ["Mg", "1c", 0, 0, 0.5], ["Mg", "1e", 0, 0.5, 0], ["Mg", "2o", 0.5, 0.2477, 0], ["Mg", "2p", 0.5, 0.2498, 0.5], ["Mg", "2s", 0.5, 0, 0.2513], ["Mg", "2t", 0.5, 0.5, 0.2499], ["Mg", "4u", 0, 0.2479, 0.2511], ["Co", "1g", 0, 0.5, 0.5], ["O", "1b", 0.5, 0, 0], ["O", "1d", 0.5, 0, 0.5], ["O", "1f", 0.5, 0.5, 0], ["O", "1h", 0.5, 0.5, 0.5], ["O", "2m", 0, 0.2439, 0], ["O", "2n", 0, 0.2501, 0.5], ["O", "2q", 0, 0, 0.2606], ["O", "2r", 0, 0.5, 0.2437], ["O", "4v", 0.5, 0.2502, 0.2495]], "relaxed_in": "r²SCAN+U (U = 2.3 eV on Co)", "starting_structure": "a calculated one from the Materials Project"}, "values": {"sites": {"Cu": {"Vzz_1e21_V_per_m2": -20.1, "asymmetry": 0.79, "Vzz_axis": "along c (towards a neighbouring O)", "isotope": "63Cu", "quadrupole_coupling_size_MHz": 107, "highest_NQR_line_MHz": 58.6}, "Mg1": {"Vzz_1e21_V_per_m2": -0.96, "asymmetry": 0.23, "isotope": "25Mg", "quadrupole_coupling_size_MHz": 4.6, "highest_NQR_line_MHz": 1.37}, "Mg2": {"Vzz_1e21_V_per_m2": 1.09, "asymmetry": 0.41, "isotope": "25Mg", "quadrupole_coupling_size_MHz": 5.23, "highest_NQR_line_MHz": 1.52}, "Mg3": {"Vzz_1e21_V_per_m2": -0.26, "asymmetry": 0.37, "isotope": "25Mg", "quadrupole_coupling_size_MHz": 1.24, "highest_NQR_line_MHz": 0.363}, "Mg4": {"Vzz_1e21_V_per_m2": 0.38, "asymmetry": 0.67, "isotope": "25Mg", "quadrupole_coupling_size_MHz": 1.82, "highest_NQR_line_MHz": 0.507}, "Mg5": {"Vzz_1e21_V_per_m2": 0.42, "asymmetry": 0.18, "isotope": "25Mg", "quadrupole_coupling_size_MHz": 2.01, "highest_NQR_line_MHz": 0.6}, "Mg6": {"Vzz_1e21_V_per_m2": 0.43, "asymmetry": 0.74, "isotope": "25Mg", "quadrupole_coupling_size_MHz": 2.07, "highest_NQR_line_MHz": 0.573}, "Mg7": {"Vzz_1e21_V_per_m2": 0.5, "asymmetry": 0.49, "isotope": "25Mg", "quadrupole_coupling_size_MHz": 2.4, "highest_NQR_line_MHz": 0.689}, "Co": {"Vzz_1e21_V_per_m2": 10.3, "asymmetry": 0.47, "isotope": "59Co", "quadrupole_coupling_size_MHz": 105, "highest_NQR_line_MHz": 22.0}, "O1": {"Vzz_1e21_V_per_m2": 6.92, "asymmetry": 0.1, "isotope": "17O", "quadrupole_coupling_size_MHz": 4.28, "highest_NQR_line_MHz": 1.28}, "O2": {"Vzz_1e21_V_per_m2": 0.39, "asymmetry": 0.99, "isotope": "17O", "quadrupole_coupling_size_MHz": 0.243, "highest_NQR_line_MHz": 0.064}, "O3": {"Vzz_1e21_V_per_m2": -0.44, "asymmetry": 0.05, "isotope": "17O", "quadrupole_coupling_size_MHz": 0.275, "highest_NQR_line_MHz": 0.082}, "O4": {"Vzz_1e21_V_per_m2": 3.66, "asymmetry": 0.33, "isotope": "17O", "quadrupole_coupling_size_MHz": 2.27, "highest_NQR_line_MHz": 0.666}, "O5": {"Vzz_1e21_V_per_m2": 4.62, "asymmetry": 0.02, "isotope": "17O", "quadrupole_coupling_size_MHz": 2.86, "highest_NQR_line_MHz": 0.858}, "O6": {"Vzz_1e21_V_per_m2": 1.6, "asymmetry": 0.45, "isotope": "17O", "quadrupole_coupling_size_MHz": 0.991, "highest_NQR_line_MHz": 0.287}, "O7": {"Vzz_1e21_V_per_m2": 0.76, "asymmetry": 0.29, "isotope": "17O", "quadrupole_coupling_size_MHz": 0.469, "highest_NQR_line_MHz": 0.138}, "O8": {"Vzz_1e21_V_per_m2": 1.78, "asymmetry": 0.26, "isotope": "17O", "quadrupole_coupling_size_MHz": 1.1, "highest_NQR_line_MHz": 0.327}, "O9": {"Vzz_1e21_V_per_m2": 0.31, "asymmetry": 0.7, "isotope": "17O", "quadrupole_coupling_size_MHz": 0.193, "highest_NQR_line_MHz": 0.054}}}, "ground_state": {"method": "r²SCAN+U", "program": "dft", "energy_above_hull_meV_per_atom": 17, "magnetic_order": "antiferromagnetic"}, "notes_on_the_results": {"notes": ["By Löwdin's projections, Cu's d orbitals hold 9.35 electrons, and dxy + dx²−y² − (dxz + dyz)/2 − dz² is −0.52, with z along the axis of Vzz. These counts move charge from anions to cations, so they compare only between sites with like neighbours, and to about 0.03 electron. A positive imbalance makes Vzz more positive, but uneven p orbitals, which aren't counted, often outweigh it.", "Where the asymmetry is near 1, Vzz's sign and axis say little.", "The remaining notes are on the crystal's structure and ground state.", "The crystal's relaxation began in space group P4/mmm with 32 atoms in the primitive cell, and didn't keep that symmetry.", "Against the structure on which the magnetic orders were first compared, the lowest one's relaxation strains the crystal by up to 1.0% and shifts atoms by up to 0.07 Å.", "The electrons with a U may settle in several states, and this is the lowest that a search found in this cell.", "The crystal has moments on Cu, which has no U, and in our tests on such compounds the gap in r²SCAN+U was typically a third of HSE06's."]}, "run_times": {"this_property": ["r²SCAN+U single point with electric field gradients (64 atoms, 72 k-points, spin-polarised): 4.4 min on 16 vCPUs (AMD EPYC).", "r²SCAN+U single point (64 atoms, 72 k-points, spin-polarised): 5.3 min on 16 vCPUs (AMD EPYC).", "Together these used 2.6 vCPU-hours."]}}